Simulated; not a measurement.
{"material": "amorphous SiO₂/largely crystalline HfO₂ with an oxide layer of 75% Gd and 25% Ca", "family": "dipole layers between amorphous silica and largely crystalline hafnia", "design": {"dopant": "Gd", "codopant": "Ca", "share": 25}, "added_cations_1e14_per_cm2": {"Ca": 1.81, "Gd": 5.44}, "method": "Learned potentials made this structure. NEP89 quenched the two films, and PET-MAD relaxed them, and then, with every mass set to 25 u, melted the middle of the stack at 5000 K, held it at 3200 K for 4.5 ps, cooled it to 1400 K in 9 ps and then to 100 K, and relaxed it. r²SCAN in VASP at 420 eV (PAW, Γ point, dipole correction) then relaxed it for up to 12 steps, towards 0.12 eV/Å. Atoms tagged 0 stayed where the potentials put them, and those tagged 2 moved as one body. A threshold shift is the vacuum step of a blank, which is the same stack with a layer of HfO₂, less this stack's. The learned potential is poor for open 4f shells, so it melted Y in place of Gd, and only the DFT relaxation tells the two apart. There Gd is trivalent, with its 4f electrons held in the core, so their levels are left out of the gap. Our DFT code has no PAW file of Eu, Gd or Yb with 4f in the core, so VASP calculated these cells. The undoped ones are our DFT code's.", "check_against_measurements": "This method missed its check: for six elements, differences between mean shifts were 0.32 V off, where 0.25 was allowed and predicting no change gives 0.44. That supports a large change's direction, and not its size. The other quantities are unchecked. No measured shift was compared for Ca. Measured with Gd alone, in other stacks: about −0.35 V from a cap of unknown dose, though +0.11 V without the gate's silicon overlayer (Caraveo-Frescas et al., Applied Physics Letters, 2012).", "limits": "There is no silicon channel, gate metal or fixed charge, and the layer was put at the interface by hand. The potentials have no explicit long-range electrostatics. PET-MAD's energies favour large dipoles more than r²SCAN's do, so it probably exaggerates differences between layers. The slab's free faces can set its gap. The melt's height is fixed by an assumed volume for each oxide, which the added thickness mostly repeats.", "note": "This is one small glass. Its step scatters from glass to glass by 0.6 to 1.2 V, depending on the layer, so only the mean of many is a prediction. A state's shares are of its weight inside VASP's PAW spheres, and another division would give other shares.", "zero_of_the_shifts": "The blank only adds HfO₂ to HfO₂, which should shift nothing, yet its vacuum step lies 0.26 ± 0.05 V from that of the stack with no layer, for an unknown cause. So the zero of these shifts is unsure by about that much, and those from the blank were mostly more negative than the measured ones.", "threshold_shift_of_all_cells_V": {"mean": -0.67, "standard_error": 0.079, "cells": 127, "mean_from_the_stack_with_no_layer": -0.409}, "r2SCAN": {"vacuum_step_hafnia_less_silica_eV": -0.774, "slab_gap_eV": 4.536, "highest_filled_state_shares": {"O": 0.95, "Si": 0.0, "Hf": 0.05, "Ca": 0.0, "Gd": 0.0}, "lowest_empty_state_shares": {"O": 0.27, "Si": 0.07, "Hf": 0.34, "Ca": 0.04, "Gd": 0.28}, "threshold_shift_V": -0.328, "largest_force_left_eV_per_angstrom": 0.553, "dopants": {"Ca": {"effective_coordination_number": 4.15, "oxygen_bond_angstrom": 2.3, "share_of_its_oxygens_on_Si": 0.5, "share_of_its_oxygens_on_Hf": 0.5}, "Gd": {"effective_coordination_number": 4.94, "oxygen_bond_angstrom": 2.267, "share_of_its_oxygens_on_Si": 0.55, "share_of_its_oxygens_on_Hf": 0.45}}, "Si_O_Si_bridges": 42, "oxygens_on_one_Si": 12, "O_O_bonds": 0}, "structure_from_the_learned_potentials": {"cell_angstrom": [10.5, 10.5, 29.0], "elements": "O Si O Si O O Si Si O Si O Si O O O O Si O O O O Si Si O O O Si O O O O O Si O O O O Si O O O O Si O O Si Si Si O O O Si O O Si O O O O O O Si Si O O O O O Si Si Si Si O O O O O Hf O Hf O Hf O O O O Hf O O O Hf O O O Hf Hf O O O O O Hf O O O Hf O O O O O Hf Hf Hf Hf Hf Hf O O Hf O O O O Hf Hf O Hf O O Hf O Hf O O O O Hf Hf Hf O O O O O Ca Gd Gd O O O Gd Gd O O Gd O O O O Gd Ca O", "tags": "1100011110000011101010000110011010101000100101000000110010011111111111001212111211112212122112111112212212221221121221222122121222221111221212111111111111111111111", "positions_angstrom": [[1.72, 9.547, 16.131], [6.721, 2.303, 11.144], [5.775, 4.204, 5.498], [0.482, 7.724, 6.142], [7.397, 4.171, 7.508], [2.896, 4.098, 9.995], [5.723, 9.972, 11.054], [2.902, 9.567, 15.028], [9.21, 4.378, 14.057], [7.151, 4.893, 6.062], [1.87, 5.605, 8.377], [2.647, 4.184, 8.388], [4.549, 8.046, 6.4], [10.038, 4.964, 7.373], [6.841, 2.56, 9.572], [7.796, 5.118, 9.856], [6.706, 6.327, 9.611], [0.224, 9.252, 5.597], [7.667, 7.63, 9.585], [6.677, 8.81, 7.512], [5.568, 1.127, 11.41], [1.114, 0.074, 6.05], [10.056, 5.0, 5.742], [2.691, 8.866, 8.303], [0.391, 0.531, 7.418], [3.43, 6.857, 10.157], [2.927, 5.474, 10.942], [0.072, 7.45, 7.717], [1.223, 1.496, 5.269], [10.238, 5.93, 9.868], [0.265, 1.288, 12.186], [8.544, 4.627, 5.238], [3.098, 8.46, 9.873], [0.797, 4.043, 5.262], [1.639, 5.863, 11.775], [3.434, 2.932, 5.553], [6.943, 10.056, 9.986], [5.918, 7.465, 7.031], [4.088, 4.281, 7.652], [10.306, 6.548, 5.26], [4.347, 10.129, 15.543], [8.363, 1.619, 7.603], [0.286, 5.98, 8.398], [9.73, 3.573, 10.97], [2.669, 10.062, 6.103], [9.391, 5.918, 13.664], [9.507, 0.617, 8.226], [7.537, 9.067, 8.858], [5.611, 6.534, 8.323], [2.092, 7.518, 6.09], [8.942, 9.605, 8.33], [4.738, 3.371, 6.456], [8.125, 1.728, 11.739], [9.82, 1.216, 9.722], [7.131, 2.637, 7.993], [1.788, 3.089, 7.515], [9.021, 5.994, 12.071], [5.706, 2.26, 7.226], [6.842, 6.506, 6.094], [4.001, 4.995, 12.107], [4.48, 9.313, 10.271], [9.663, 1.937, 11.163], [5.595, 5.143, 12.168], [5.929, 6.252, 11.028], [6.314, 3.678, 11.928], [1.963, 8.901, 10.897], [5.966, 9.351, 12.545], [0.212, 9.524, 13.676], [0.798, 0.553, 13.579], [9.182, 5.089, 10.73], [1.808, 2.898, 5.878], [3.081, 8.616, 6.737], [0.101, 0.211, 18.127], [1.874, 9.03, 23.758], [0.226, 2.944, 17.912], [5.374, 9.027, 23.754], [8.686, 7.963, 19.417], [0.09, 6.831, 19.54], [8.9, 5.51, 20.115], [3.625, 2.63, 23.321], [5.201, 4.628, 16.349], [3.676, 1.516, 19.642], [8.885, 2.676, 19.784], [0.092, 5.419, 18.133], [3.627, 4.1, 21.93], [7.127, 4.098, 21.939], [5.415, 4.154, 18.47], [1.883, 6.586, 23.703], [3.615, 5.513, 18.217], [0.124, 4.102, 21.942], [7.124, 2.625, 23.325], [8.415, 6.959, 14.483], [3.69, 2.926, 18.054], [8.874, 6.586, 23.71], [3.602, 6.935, 19.614], [0.142, 1.616, 19.602], [5.336, 0.247, 20.149], [3.641, 0.084, 18.113], [1.862, 5.514, 20.049], [1.878, 3.778, 23.75], [7.129, 1.373, 21.739], [5.17, 9.288, 17.571], [3.633, 6.628, 21.744], [0.117, 1.376, 21.744], [5.495, 7.961, 19.165], [5.377, 5.217, 22.227], [0.122, 9.348, 21.945], [7.128, 6.626, 21.748], [5.663, 2.45, 14.637], [3.623, 9.348, 21.938], [8.873, 3.777, 23.758], [8.818, 4.114, 18.391], [1.88, 4.183, 18.386], [3.626, 7.879, 23.331], [1.823, 9.468, 18.296], [0.124, 7.881, 23.338], [8.875, 5.218, 22.234], [1.87, 0.202, 20.038], [5.376, 1.334, 23.69], [7.125, 7.878, 23.335], [3.624, 1.373, 21.739], [8.664, 3.839, 16.44], [7.127, 9.345, 21.94], [5.376, 6.584, 23.704], [8.891, 9.564, 18.198], [0.123, 2.63, 23.328], [5.333, 2.743, 19.971], [5.376, 10.462, 22.221], [0.127, 6.628, 21.753], [8.873, 9.029, 23.762], [1.873, 10.465, 22.227], [5.372, 3.776, 23.751], [7.095, 6.75, 19.689], [8.521, 9.169, 16.289], [7.141, 5.439, 18.217], [2.119, 4.39, 16.226], [1.873, 1.338, 23.695], [8.873, 10.465, 22.228], [7.0, 1.428, 19.61], [1.878, 5.218, 22.228], [3.022, 8.041, 14.412], [8.871, 1.335, 23.701], [1.889, 2.728, 19.831], [5.343, 5.526, 20.112], [6.965, 2.855, 18.115], [3.825, 2.809, 15.863], [6.962, 4.046, 15.078], [10.26, 8.303, 15.549], [6.905, 10.348, 18.103], [5.564, 7.811, 16.145], [1.85, 8.022, 19.776], [3.8, 6.357, 16.184], [0.113, 3.505, 15.609], [0.551, 1.609, 14.755], [3.377, 8.034, 17.721], [1.54, 7.786, 12.652], [0.316, 6.572, 14.133], [8.805, 0.201, 20.029], [6.035, 5.734, 13.624], [2.495, 0.163, 13.766], [6.532, 7.873, 14.231], [4.966, 0.739, 13.616], [0.152, 8.172, 17.848]]}, "structure_after_r2SCAN": {"cell_angstrom": [10.5, 10.5, 29.0], "elements": "O Si O Si O O Si Si O Si O Si O O O O Si O O O O Si Si O O O Si O O O O O Si O O O O Si O O O O Si O O Si Si Si O O O Si O O Si O O O O O O Si Si O O O O O Si Si Si Si O O O O O Hf O Hf O Hf O O O O Hf O O O Hf O O O Hf Hf O O O O O Hf O O O Hf O O O O O Hf Hf Hf Hf Hf Hf O O Hf O O O O Hf Hf O Hf O O Hf O Hf O O O O Hf Hf Hf O O O O O Ca Gd Gd O O O Gd Gd O O Gd O O O O Gd Ca O", "tags": "1100011110000011101010000110011010101000100101000000110010011111111111001212111211112212122112111112212212221221121221222122121222221111221212111111111111111111111", "positions_angstrom": [[0.872, 9.472, 15.896], [6.554, 2.328, 11.132], [5.775, 4.204, 5.498], [0.482, 7.724, 6.142], [7.397, 4.171, 7.508], [2.811, 4.064, 9.987], [5.597, 9.969, 11.048], [2.128, 9.418, 14.863], [8.415, 4.471, 13.862], [7.151, 4.893, 6.062], [1.87, 5.605, 8.377], [2.647, 4.184, 8.388], [4.549, 8.046, 6.4], [10.038, 4.964, 7.373], [6.79, 2.579, 9.561], [7.705, 5.125, 9.848], [6.647, 6.355, 9.634], [0.224, 9.252, 5.597], [7.652, 7.627, 9.589], [6.677, 8.81, 7.512], [5.428, 1.133, 11.341], [1.114, 0.074, 6.05], [10.056, 5.0, 5.742], [2.691, 8.866, 8.303], [0.391, 0.531, 7.418], [3.301, 6.832, 10.167], [2.778, 5.451, 10.932], [0.072, 7.45, 7.717], [1.223, 1.496, 5.269], [10.168, 5.991, 9.836], [0.093, 1.42, 12.092], [8.544, 4.627, 5.238], [2.978, 8.436, 9.89], [0.797, 4.043, 5.262], [1.46, 5.727, 11.761], [3.434, 2.932, 5.553], [6.846, 9.997, 9.995], [5.918, 7.465, 7.031], [4.088, 4.281, 7.652], [10.306, 6.548, 5.26], [3.592, 9.872, 15.419], [8.363, 1.619, 7.603], [0.286, 5.98, 8.398], [9.612, 3.632, 10.907], [2.669, 10.062, 6.103], [8.812, 5.973, 13.591], [9.507, 0.617, 8.226], [7.537, 9.067, 8.858], [5.611, 6.534, 8.323], [2.092, 7.518, 6.09], [8.942, 9.605, 8.33], [4.738, 3.371, 6.456], [7.979, 1.779, 11.71], [9.742, 1.248, 9.7], [7.131, 2.637, 7.993], [1.788, 3.089, 7.515], [9.005, 6.129, 11.97], [5.706, 2.26, 7.226], [6.842, 6.506, 6.094], [3.842, 4.974, 12.054], [4.33, 9.316, 10.286], [9.484, 2.015, 11.092], [5.418, 5.182, 12.162], [5.841, 6.27, 11.031], [6.114, 3.686, 11.928], [1.741, 8.821, 10.821], [5.659, 9.383, 12.56], [-0.491, 9.601, 13.395], [0.245, 0.548, 13.467], [9.098, 5.144, 10.681], [1.808, 2.898, 5.878], [3.081, 8.616, 6.737], [-1.06, 0.063, 17.797], [0.674, 8.876, 23.447], [-0.904, 2.806, 17.712], [4.174, 8.874, 23.443], [7.494, 7.77, 19.049], [-1.086, 6.678, 19.235], [7.709, 5.347, 19.815], [2.425, 2.476, 23.009], [3.989, 4.442, 16.104], [2.494, 1.377, 19.356], [7.691, 2.483, 19.474], [-1.08, 5.27, 17.85], [2.427, 3.946, 21.618], [5.926, 3.945, 21.627], [4.224, 3.985, 18.19], [0.683, 6.433, 23.391], [2.471, 5.361, 17.991], [-1.076, 3.949, 21.63], [5.924, 2.472, 23.013], [7.833, 7.177, 14.08], [2.499, 2.774, 17.8], [7.674, 6.432, 23.398], [2.427, 6.789, 19.356], [-1.019, 1.454, 19.307], [4.161, 0.062, 19.812], [2.468, -0.039, 17.857], [0.665, 5.368, 19.769], [0.678, 3.624, 23.439], [5.928, 1.22, 21.427], [4.048, 9.141, 17.486], [2.433, 6.474, 21.432], [-1.083, 1.223, 21.432], [4.309, 7.798, 19.061], [4.177, 5.063, 21.915], [-1.078, 9.194, 21.633], [5.927, 6.472, 21.436], [4.524, 2.289, 14.434], [2.423, 9.194, 21.626], [7.672, 3.623, 23.447], [7.658, 3.947, 18.125], [0.747, 4.033, 18.167], [2.426, 7.725, 23.019], [0.697, 9.326, 18.05], [-1.076, 7.728, 23.026], [7.674, 5.064, 21.922], [0.668, 0.049, 19.745], [4.176, 1.18, 23.379], [5.924, 7.724, 23.023], [2.423, 1.219, 21.427], [7.606, 3.612, 16.194], [5.926, 9.192, 21.628], [4.176, 6.43, 23.392], [7.746, 9.41, 17.934], [-1.077, 2.476, 23.017], [4.167, 2.564, 19.671], [4.175, 10.308, 21.91], [-1.074, 6.475, 21.441], [7.672, 8.875, 23.451], [0.673, 10.311, 21.916], [4.172, 3.622, 23.439], [5.913, 6.555, 19.385], [7.369, 9.021, 15.961], [5.971, 5.246, 17.901], [1.032, 4.268, 16.067], [0.673, 1.184, 23.383], [7.673, 10.312, 21.916], [5.829, 1.279, 19.301], [0.677, 5.065, 21.917], [2.152, 7.947, 14.161], [7.67, 1.181, 23.39], [0.725, 2.566, 19.594], [4.193, 5.332, 19.822], [5.778, 2.689, 17.795], [2.589, 2.567, 15.561], [5.821, 3.872, 15.0], [9.387, 8.416, 15.264], [5.804, 10.201, 17.831], [4.569, 7.583, 16.224], [0.662, 7.862, 19.505], [2.645, 6.208, 15.916], [-0.883, 3.422, 15.41], [-0.059, 1.571, 14.656], [2.243, 7.903, 17.536], [0.699, 7.665, 12.327], [-0.287, 6.527, 14.238], [7.653, 0.016, 19.723], [5.643, 5.728, 13.66], [1.863, 0.124, 13.692], [5.879, 8.041, 14.495], [4.165, 0.572, 13.326], [-0.972, 8.064, 17.562]]}, "run_times": ["melt and quench of 2 cells with the learned potential PET-MAD, 64 runs (163 atoms): 2,271 to 5,568 s each on 4 vCPUs (AMD EPYC, Intel Xeon).", "r²SCAN relaxation in VASP, 127 runs (163 atoms): 936 to 10,244 s each on 16 vCPUs (AMD EPYC, Intel Xeon).", "HSE06 single point in VASP, 4 runs (163 atoms): 1,462 to 2,427 s each on 16 vCPUs (AMD EPYC, Intel Xeon)."]}